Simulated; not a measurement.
{"formula": "ThCu2", "space_group": "P6/mmm", "property": "plasma frequency and Fermi velocity", "method": {"name": "r²SCAN", "program": "The DFT code and BoltzTraP2 26.3.1", "known_error": "In our tests on 28 metals, its plasma frequencies missed the measured ones by 13% in the median and were mostly too high, most of all in the magnets Fe and FeSn, at 1.7 and 2.6 times the measured."}, "notes": ["BoltzTraP2 interpolated the bands from 672 irreducible k-points. The sums over the Fermi surface are at 300 K, without spin–orbit coupling. The plasma frequency is Drude's, unscreened. All electrons are taken to have one mean free path λ, which isn't calculated. Correlations that make electrons heavier are left out."], "caution": "The crystal's structure or ground state is in some doubt; see the notes after the results.", "values": {"plasma_frequency_eV": 4.83, "rms_fermi_velocity_1e5_m_per_s": 5.28, "resistivity_times_mean_free_path_1e-16_ohm_m2": 12.5, "lowest_plasma_frequency_eV": 3.95, "highest_plasma_frequency_eV": 5.21, "resistivity_times_mean_free_path_along_best_axis_1e-16_ohm_m2": 10.8, "resistivity_times_mean_free_path_along_worst_axis_1e-16_ohm_m2": 18.2}, "structure": {"cell": {"a": 4.357, "c": 3.502}, "sites": [["Th", "1a", 0, 0, 0], ["Cu", "2d", "1/3", "2/3", 0.5]], "relaxed_in": "r²SCAN", "starting_structure": "a measured one from the Crystallography Open Database"}, "ground_state": {"method": "r²SCAN", "program": "dft", "energy_above_hull_meV_per_atom": 0, "magnetic_order": "none"}, "notes_on_the_results": {"notes": ["The plasma frequency is 5.21 eV in the ab plane and 3.95 along c, with a root mean square of 4.83. On their own k-mesh, these sums have 0.61 states per eV and atom at the Fermi level.", "The resistivity times λ is 10.8 × 10⁻¹⁶ Ω m² in the ab plane and 18.2 along c, with a harmonic mean of 12.5.", "The remaining notes are on the crystal's structure and ground state.", "Learned potentials relaxed some other structures of this formula and put them higher, and DFT didn't calculate them, so one may still be lower."]}, "run_times": {"this_property": ["r²SCAN single point with band energies, 5 runs (3 atoms, 891 k-points): from 7 s (bands at 112 k-points) to 12 s (bands at 672 k-points) on 4 vCPUs (AMD EPYC), summing to 43 s.", "BoltzTraP2, band interpolation and Boltzmann transport, 3 runs (3 atoms, 4 bands): from 8 s (112 irreducible k-points) to 11 s (672 irreducible k-points) on 4 vCPUs (AMD EPYC), summing to 29 s.", "Together these used 4.8 vCPU-minutes."]}}